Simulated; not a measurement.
{"formula": "Y5In3", "space_group": "P6_3/mcm", "property": "phonon-limited electrical resistivity", "method": {"name": "An attempt at harmonic phonons and their coupling to the electrons by linear response in r²SCAN, without spin–orbit coupling", "program": "dft", "known_error": "In our tests, several metals that have been made had an imaginary phonon in PBEsol, and of the 48 that didn't, three had one in r²SCAN."}, "values": {"resistivity_300K_microohm_cm": null}, "structure": {"cell": {"a": 9.057, "c": 6.628}, "sites": [["Y", "4d", "1/3", "2/3", 0], ["Y", "6g", 0.2401, 0, 0.25], ["In", "6g", 0.5996, 0, 0.25]], "relaxed_in": "r²SCAN", "starting_structure": "a calculated one from the Open Quantum Materials Database"}, "ground_state": {"method": "r²SCAN", "program": "dft", "energy_above_hull_meV_per_atom": 21, "magnetic_order": "none"}, "notes_on_the_results": {"notes": ["No value is given. In r²SCAN it has an imaginary harmonic phonon, of 4.7i meV at Γ. The crystal may distort, or be held by its atoms' own motion, or the functional may be wrong. A mode this small can also come from too few k-points. Over the two modes of that frequency, In has 57% of the atoms' mean square displacement and Y 43%. That displacement is 59% along c and 41% in the plane of a and b. Of the mean square motion between In and its nearest neighbours (Y), 2% is along the bonds and the rest across them.", "The remaining notes are on the crystal's structure and ground state.", "Another structure of this formula, one built by analogy in space group I4/mcm, lies 18 meV per atom below the crystal."]}, "run_times": {"this_property": ["r²SCAN single point (16 atoms, 36 k-points): 6 s on 4 vCPUs (AMD EPYC).", "r²SCAN single point (16 atoms, 288 k-points): 14 s on 16 vCPUs (Intel Xeon).", "r²SCAN relaxation (16 atoms, 96 k-points, 2 steps): 13 s on 16 vCPUs (Intel Xeon).", "r²SCAN DFPT electron–phonon coupling with its ground state, Boltzmann resistivity and Eliashberg equations, stopped early after an imaginary phonon (16 atoms, 6×6×6 k-mesh, 2×2×2 q-mesh): 8.4 min on 60 vCPUs (Intel Xeon).", "Together these used 8.6 vCPU-hours."]}}